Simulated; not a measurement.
{"formula": "TaN", "space_group": "P-6m2", "property": "Raman spectrum", "method": {"name": "harmonic modes at Γ, from force constants by perturbation theory in r²SCAN", "program": "The DFT code, with our own scripts for the modes and their symmetries", "known_error": "In our tests on 8 metals, half of 23 measured Raman lines were met within 2.1%, but three were 13 to 15% off."}, "notes": ["The lines' areas aren't calculated.", "The k-points can move a metal's low modes far: in our tests a denser mesh raised one by half in one metal, and made a large imaginary one real in another.", "The values leave out spin–orbit coupling.", "The remaining notes are on the crystal's structure and ground state.", "A real form can lie above another if it is made at high pressure or temperature. DFT can also misrank two forms, as r²SCAN puts rutile above anatase, and hcp Co above bcc."], "caution": "Some of these results are doubtful; see the notes after them.", "values": {"lines_allowed_by_symmetry": 1, "strongest_line_cm-1": 530, "strongest_line_percent_of_area": null, "strongest_line_efficiency_1e-9_per_cm_per_sr": null, "total_efficiency_1e-9_per_cm_per_sr": null, "lines": [{"frequency_cm-1": 530, "symmetry": "E′", "kinetic_energy_and_motion": "N 93%"}], "optical_modes_by_where_symmetry_allows_them": {"infrared": "A2″", "Raman and infrared": "E′"}}, "structure": {"cell": {"a": 2.936, "c": 2.885}, "sites": [["Ta", "1a", 0, 0, 0], ["N", "1d", "1/3", "2/3", 0.5]], "relaxed_in": "r²SCAN", "starting_structure": "a measured one from the Crystallography Open Database"}, "ground_state": {"method": "r²SCAN", "program": "dft", "energy_above_hull_meV_per_atom": 22, "magnetic_order": "none"}, "notes_on_the_results": {"notes": ["In r²SCAN the crystal has no gap, so any laser would be in resonance.", "A separate calculation of its harmonic spectrum, by frozen waves, found no imaginary mode at its own wavevectors.", "The remaining notes are on the crystal's structure and ground state.", "The crystal lies 22 meV per atom above another structure of this formula, a measured one (COD 2106407) in space group P-62m."]}, "run_times": {"this_property": ["r²SCAN DFPT Γ-point phonons with their ground state (2 atoms, 11,132 k-points): 61 s on 16 vCPUs (AMD EPYC)."]}}